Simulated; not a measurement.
{"formula": "Ba3V4O13", "space_group": "C2/c", "property": "surface energy and band edges", "of": {"face": "(2 0 -1)", "termination": "O, with O at 0.49 Å and VO3 at 1.37 Å beneath it as cut"}, "method": {"name": "r²SCAN on a slab, with HSE06 for the band edges that are marked so", "program": "dft", "known_error": "In our tests on ten faces, ionisation energies were on average 0.4 eV off in HSE06 and 0.8 in r²SCAN, and up to 1.1 and 1.7 too low (MgO), and seven faces' affinities 0.3 and 0.4 eV off on average, and up to 0.9 and 1.2; the surface energy is untested."}, "notes": ["The band edges are the crystal's own, and leave out the face's states in the gap.", "The cut isn't flat, but goes round some atoms.", "The cut breaks 15.1 Ba–O (2.75 to 2.97 Å) bonds per nm², for the two new faces together.", "The slab is bare and stoichiometric. A learned potential (PET-OMat) chose its cut and starting positions, from which r²SCAN relaxed it, with its middle held. A reconstruction may have been missed.", "The remaining notes are on the crystal's structure and ground state.", "In our tests on thirteen oxides of pentavalent V, the gap in r²SCAN was from 13% narrower than the measured one to 30% wider, and more often wider."], "values": {"surface_energy_J_per_m2": 0.46, "ionisation_energy_eV": 7.78, "electron_affinity_eV": 4.4, "ionisation_energy_hse06_eV": 8.54, "electron_affinity_hse06_eV": 3.97, "gap_at_face_eV": 2.97, "filled_surface_states_above_valence_top_eV": 0.41, "tensile_surface_stress_averaged_over_directions_N_per_m": 0.8, "outer_atoms_move_out_from_slab_middle_A": {"O": 0.23}}, "structure": {"cell": {"a": 15.966, "b": 8.878, "c": 10.243, "beta": 111.6}, "sites": [["Ba", "4e", 0, 0.1001, 0.25], ["Ba", "8f", 0.2028, 0.1713, 0.6899], ["V", "8f", 0.0904, 0.1929, -0.0018], ["V", "8f", 0.1108, 0.4769, 0.3646], ["O", "4e", 0, 0.4228, 0.25], ["O", "8f", 0.0198, 0.1585, 0.5459], ["O", "8f", 0.1107, 0.3933, -0.0063], ["O", "8f", 0.1297, 0.096, 0.8914], ["O", "8f", 0.1438, 0.1379, 0.166], ["O", "8f", 0.162, 0.3188, 0.4357], ["O", "8f", 0.1668, 0.4517, 0.7725]], "relaxed_in": "r²SCAN", "starting_structure": "a measured one from the Crystallography Open Database", "slab": {"atoms": 120, "thickness_A": 21.9, "surface_cell": {"a": 8.88, "b": 11.32, "gamma": 66.9}}}, "ground_state": {"method": "r²SCAN", "program": "dft", "energy_above_hull_meV_per_atom": 2, "magnetic_order": "none"}, "run_times": {"this_property": ["The learned potential PET-OMat, first guess at the structure, which DFT may not use (40 atoms): 13 s on 4 vCPUs (AMD EPYC).", "The learned potential PET-OMat, screening and relaxations of candidate slabs, 4 runs: from 2.4 min (at most 128 atoms, 1 face) to 14 min (at most 128 atoms, 12 faces) on 16 vCPUs (AMD EPYC), summing to 27 min.", "r²SCAN relaxation in a fixed cell, 6 runs (4 k-points, cell with vacuum): from 35 s (80 atoms, 6 steps) to 2.6 min (120 atoms, 11 steps) on 16 vCPUs, summing to 10 min.", "r²SCAN single point, 11 runs: from 9 s (40 atoms, 24 k-points) to 2.0 min (120 atoms, 6 k-points, cell with vacuum) on 16 vCPUs, summing to 8.8 min.", "r²SCAN single point with band energies, 3 runs (120 atoms, cell with vacuum): from 89 s (9 k-points, bands at 17 k-points) to 2.3 min (6 k-points, bands at 17 k-points) on 16 vCPUs (AMD EPYC), summing to 5.4 min.", "r²SCAN single point with band energies (40 atoms, 12 k-points, bands at 1 k-point): 12 s on 4 vCPUs (AMD EPYC).", "HSE06 single point with band energies (40 atoms, 12 k-points, bands at 3 k-points): 32 s on 32 vCPUs (AMD EPYC).", "HSE06 single point, 2 runs (80 atoms, 4 k-points, cell with vacuum): 85 to 96 min each on 32 vCPUs (AMD EPYC).", "Together these used 110 vCPU-hours.", "These runs were for 3 cuts of its faces together."]}}